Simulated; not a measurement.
{"formula": "Ba3Si2As4", "space_group": "C2/c", "property": "electronic permittivity and Born charges", "method": {"name": "HSE06 perturbation theory, with the ions held, on the structure from r²SCAN+rVV10", "program": "dft", "known_error": "In our tests of HSE06 on 19 crystals without moments, the electronic permittivity was typically 2% from the measured one, and at worst 35% too low."}, "notes": ["Those differ slightly, which adds to the error of any difference between the runs, and can by itself fail a check.", "The structure's stability wasn't tested in HSE06."], "caution": "Some of these results are doubtful; see the notes after them.", "structure": {"cell": {"a": 9.566, "b": 17.481, "c": 7.718, "beta": 122.58}, "sites": [["Ba", "4e", 0, 0.0565, 0.25], ["Ba", "4e", 0, 0.5659, 0.25], ["Ba", "4e", 0, 0.8097, 0.25], ["Si", "8f", 0.148, 0.3186, 0.3435], ["As", "8f", 0.2394, 0.4276, 0.2545], ["As", "8f", 0.2455, 0.198, 0.2945]], "relaxed_in": "r²SCAN+rVV10", "starting_structure": "a measured one from the Crystallography Open Database"}, "values": {"electronic_permittivity": null, "refractive_index": null, "principal_refractive_indices": null, "birefringence": null, "reflectance_below_the_gap": null, "electronic_polarisability_Å3_per_formula_unit": null, "electronic_permittivity_tensor": null, "born_charges_e": null}, "ground_state": {"method": "r²SCAN+rVV10", "program": "dft", "energy_above_hull_meV_per_atom": 0, "magnetic_order": "none"}, "notes_on_the_results": {"notes": ["The numbers that follow are only as calculated, and are too unsure to count as results. The response to a field didn't converge with the k-points of our usual mesh, and no finer one was run.", "Electronic permittivity ε∞, with the ions held: 8.28 along b, and from 7.59 to 7.87 in the plane of a and c, with a mean of 7.91. Well below the gap and above the vibrations, the mean gives a refractive index of 2.813, and the birefringence is 0.124.", "Born charges in e, as means over directions: Ba1 +2.71 (principal values +2.06, +2.90 and +3.18), Ba2 +2.65 (principal values +2.33, +2.76 and +2.87), Ba3 +2.69 (principal values +1.80, +2.54 and +3.74), Si +1.72 (principal values +0.81, +1.21 and +3.13), As1 −3.13 (principal values −4.14, −2.79 and −2.47), As2 −2.61 (principal values −3.05, −2.69 and −2.09).", "Where the gap without exact exchange is narrow or closed, as it is here, HSE06's electronic permittivity can be far off.", "The remaining notes are on the crystal's structure and ground state.", "At its size, the gap in r²SCAN+rVV10 is typically 20 to 40% too narrow, by our tests, and can be under half the real one."]}, "run_times": {"this_property": ["HSE06 single point (18 atoms, 16 k-points): 39 s on 16 vCPUs (AMD EPYC).", "HSE06 DFPT permittivity and Born charges with their ground state (18 atoms, 16 k-points): 28 min on 32 vCPUs (AMD EPYC).", "r²SCAN DFPT permittivity and Born charges with their ground state (18 atoms, 16 k-points): 2.5 min on 16 vCPUs (AMD EPYC).", "r²SCAN DFPT permittivity and Born charges with their ground state (18 atoms, 48 k-points, further k-points of its own for the field's response): 7 s on one H100 GPU.", "Together these used 16 vCPU-hours and 7 s of an H100."]}}